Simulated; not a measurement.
{"formula": "CsCu2NiBr8", "space_group": "C2/m", "property": "band gap", "method": {"name": "HSE06, without phonons or spin–orbit coupling", "program": "dft", "known_error": "In our tests HSE06 and r²SCAN disagreed on which magnets are half-metals, as on Co₂MnSi and Co₂FeSi, and we have no test of one spin's gap against measurement."}, "notes": ["HSE06 exaggerates a metal's splitting of the spins, and can make a half-metal of one that really has no such gap, or no moments.", "The calculation keeps the crystal's symmetry, so it could miss a gap that needs orbitals or charges to order, or atoms to pair.", "The remaining notes are on the crystal's structure and ground state.", "r²SCAN binds monovalent Cu in halides too weakly against divalent Cu and the metal, by 0.3 to 0.5 eV for each Cu atom in our tests against measurement. So it makes the real CuCl, CuBr and CuI unstable, and halides with less Cu too stable.", "r²SCAN+U+rVV10 can choose the wrong magnetic order, or give one to a crystal that really has none."], "caution": "The crystal's structure or ground state is in some doubt; see the notes after the results.", "values": {"band_gap_eV": 0.0, "gap_of_one_spin_eV": 3.17, "sizes_of_the_largest_moments_within_atomic_spheres_μB": {"Ni": 1.56, "Cu": 0.59, "Br": 0.14}}, "structure": {"cell": {"a": 10.226, "b": 7.093, "c": 10.202, "beta": 84.71}, "sites": [["Cs", "2a", 0, 0, 0], ["Cu", "4i", 0.367, 0, 0.3015], ["Ni", "2c", 0, 0, 0.5], ["Br", "4i", 0.2457, 0, 0.5058], ["Br", "4i", 0.3342, 0, 0.0812], ["Br", "8j", -0.0155, 0.2377, 0.6855]], "relaxed_in": "r²SCAN+U+rVV10 (U = 2.4 eV on Ni)", "starting_structure": "a calculated one from the Alexandria database"}, "ground_state": {"method": "r²SCAN+U+rVV10", "program": "dft", "energy_above_hull_meV_per_atom": 130, "band_gap_eV": 0.0, "magnetic_order": "ferrimagnetic", "kind_of_order_is_decided_in_this_method": false}, "notes_on_the_results": {"notes": ["It is a half-metal in HSE06: the majority spin has a gap of 3.17 eV, with the Fermi level about 0.2 eV above the gap's lower edge.", "In r²SCAN+U+rVV10 it isn't a half-metal.", "The remaining notes are on the crystal's structure and ground state.", "The magnetic order is undecided, since the lowest states are too close to rank with confidence.", "The crystal comes out as a metal with its U, which suits insulators: a U favours moments, and an order of charges or orbitals that would open a gap can be missed."]}, "run_times": {"this_property": ["HSE06 single point with band energies (12 atoms, 48 k-points, bands at 12 k-points, spin-polarised): 41 s on 16 vCPUs (AMD EPYC).", "HSE06 single point with band energies (12 atoms, 48 k-points, bands at 12 k-points, spin-polarised): 61 s on 32 vCPUs (Intel Xeon).", "PBEsol+U single point, 2 runs (12 atoms, 9 k-points, spin-polarised): 12 s each on 4 vCPUs (Intel Xeon).", "PBEsol+U search for the lowest filling of the orbitals (12 atoms, 9 k-points, spin-polarised, light settings): 16 s on 4 vCPUs (Intel Xeon).", "Together these used 46 vCPU-minutes."]}}